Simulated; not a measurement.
{"formula": "Th7Rh3", "space_group": "P6_3mc", "property": "an error bar on a formation energy", "method": {"name": "BEEF-vdW's ensemble, starting from the crystal as relaxed in r²SCAN", "program": "VASP 6.6.1", "settings": {"compare": "elements"}, "run_in": "BEEF-vdW", "as_run": ["Energies in BEEF-vdW, by VASP. Each spread is one standard deviation over its ensemble of functionals, with the structures and densities held.", "The crystal was relaxed again in BEEF-vdW, without spin, as its ground state had no moments, and its volume grew by 2.0%."], "by_quantity": ["formation energy: BEEF-vdW, with its ensemble's spread"], "in_general": "The crystal, its elements and competing phases are relaxed in BEEF-vdW, which has an ensemble of variants (Wellendorff et al., 2012). All variants are GGAs with the same dispersion, so their spread misses shared errors. Of our 124 nonmagnetic compounds, 65% had a measured enthalpy within one spread. BEEF-vdW's formation enthalpies averaged 0.18 eV per atom too shallow for insulators, 0.12 for carbides, nitrides and borides, and about right for intermetallics. VASP gives the energies, their parts, forces and stresses, and ASE makes the ensemble's members from the parts. Our own scripts step the structures to their minima, take differences between phases, and work out the members' spread and shares."}, "notes": ["Energies in BEEF-vdW, by VASP. Each spread is one standard deviation over its ensemble of functionals, with the structures and densities held.", "It wasn't set against any competing phase."], "values": {"formation_energy_in_BEEF-vdW_in_eV_per_atom": -0.579, "spread_of_the_formation_energy_over_BEEF-vdW's_ensemble_in_eV_per_atom": 0.081}, "structure": {"cell": {"a": 9.999, "c": 6.303}, "sites": [["Th", "2b", "1/3", "2/3", 0], ["Th", "6c", 0.1276, 0.8724, 0.1743], ["Th", "6c", 0.4573, 0.5427, 0.4707], ["Rh", "6c", 0.1855, 0.8145, 0.726]], "relaxed_in": "r²SCAN", "starting_structure": "a measured one from the Crystallography Open Database"}, "notes_on_the_results": {"notes": ["The crystal was relaxed again in BEEF-vdW, without spin, as its ground state had no moments, and its volume grew by 2.0%.", "Formation energy: −0.579 eV per atom, with a spread of 0.081, from fcc Th (space group Fm-3m) and fcc Rh (space group Fm-3m)."], "on_the_method": {"uncertainty_of_the_calculation": {"formation energy": "0.08 eV per atom"}}}, "run_times": {"this_calculation": ["VASP, BEEF-vdW single point, 2 runs (20 atoms): 83 s (12 k-points, light settings) and 5.8 min (112 k-points) on 32 vCPUs (AMD EPYC).", "The learned potential PET-OMat, finite-difference Hessian to precondition DFT's relaxation (20 atoms): 9 s on 4 vCPUs (AMD EPYC).", "VASP, BEEF-vdW relaxation (20 atoms, 45 k-points, 4 steps): 11 min on 32 vCPUs (AMD EPYC).", "VASP, BEEF-vdW single point with its error ensemble (20 atoms, 112 k-points): 6.9 min on 32 vCPUs (AMD EPYC).", "VASP, BEEF-vdW single point with its error ensemble, 2 runs (1 atom): 16 s (15×15×15 k-mesh) and 28 s (20×20×20 k-mesh) on 16 vCPUs (AMD EPYC).", "Together these used 14 vCPU-hours."]}}